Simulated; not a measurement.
{"what": "The least recoil energy that knocks F off a surface, as in sputtering and in the ion step of plasma atomic layer etching", "surface": "Si(110), with one H on each top Si atom, then modified (H replaced by F: 6 in the cell, or 4.8 per nm²)", "kick": "It's given to the F atom, along the outward normal.", "series": "Other records change the material, its ending, the modifier, its coverage, the kicked atoms or the angle.", "method": "Born–Oppenheimer molecular dynamics in plane-wave PAW DFT, with r²SCAN in VASP, a cutoff of 400 eV and no dipole correction. It has a shifted 2×2 mesh, Gaussian smearing of 0.08 eV, whose free energy it follows, and the PAW files F, H and Si.", "search": "The kicked atoms are given one common velocity, and the rest start still, at 0 K. Velocity Verlet moves them on VASP's forces, with no thermostat and a time step that keeps each move under about 0.1 Å. As bonds stretch, the electrons are solved again from spin-polarised starts, and a lower state is taken. A trial near the threshold then goes back to about where that state became the lower. The energy that it still gains is added to the outward motion of the kicked atoms and their ligands. A trial ends once the leading atom has turned back, or has come clear, with whatever it carries, by 2.5 Å more than the covalent radii's sum and at least 4 Å, or by 0.8 Å less once it's over the whole slab and pulled by under 0.2 eV/Å. One that does neither in 1.6 ps or 700 steps, or that nears the slab's next image, counts as not leaving. One that is clear counts as leaving if it has energy to spare. That is its kinetic energy along the normal, less the binding that remains and the numerical drift of the total energy, of which a hot molecule, or one with atoms that weren't kicked, is charged only its rise's share. The binding comes from the slab and the fragment calculated apart, each neutral and as it stands. Kicks are tried until one that takes it off and one that doesn't lie within 6%. That assumes that a stronger kick never does less, which can fail where the atom runs into others or can take them with it. Where that seemed likely, a weaker kick was tried too.", "limits": "This is one site and one direction, and counts only the first flight. What leaves is taken to be neutral, and the electrons stay in their lowest state that was found. Their total spin is free to change, which a real flight may be too quick for, and would then cost more. There are no vibrations, which would spread the threshold, and no spin–orbit coupling, which would lower it for a heavy open-shell atom. It isn't the ion energy at which sputtering begins, since an ion passes on only part of its energy, and that has to be turned outwards.", "check_against_measurements": "Three thresholds in r²SCAN were checked against electron-beam damage. A threshold's largest part is the energy to free an atom, which was checked by 24 elements' cohesive energies, without zero-point or spin–orbit terms. In r²SCAN those are a mean of 0.36 eV (6%) off, and the differences between elements 0.51 eV (25%), of which 94% have the right sign. The three thresholds meet the marks that were set beforehand, but those differences miss theirs, of 20%, so a comparison between elemental solids is rough. Its bonds to other elements weren't checked.", "slab": "F₆H₁₈Si₆₀, over 125 Å². The slab was cut from the bulk crystal, with 5 atomic layers and an H-capped back. The lowest layer and its H are held. The modified layer is the lowest, in r²SCAN+rVV10 in our DFT code, of those that learned potentials proposed after 9,682 trial structures. A plasma leaves a layer that is less ordered, and often thicker. Its lattice is r²SCAN+rVV10's, from our DFT code. Its free atoms were relaxed in r²SCAN in VASP, to a largest force of 0.02 eV/Å.", "threshold_in_r²SCAN": {"eV": 7.01, "between_eV": [6.726, 7.096], "found": "where the spare energy vanishes, by interpolation", "the_F_leaves_just_above_it_as": "F", "ratio_to_the_frozen_removal_energy": 1.21}, "the_kicked_atoms": {"about": "In r²SCAN, before the kick. Bonds are judged by distance, up to 1.25 times the covalent radii's sum, but none is counted between a compound's cations, and only one for an H on a non-metal. Bader's charges scatter by about 0.1 e between like atoms, and divide a bond between the host's own atoms unreliably.", "kicked_mass_Da": 19.0, "depth_of_the_F_under_the_highest_atom_Å": 0.01, "bonds_to_the_rest_Å": {"F–Si": [1.62]}, "Bader_charges_e": {"the_kicked_F": -0.86, "mean_of_the_atoms_that_hold_it": {"Si": 0.88}}, "the_slab's_gap_on_these_k_points_eV": 2.05}, "frozen_removal_energy": {"about": "The energy to take the kicked atoms far away with every atom frozen, theirs and the slab's, as single points on the r²SCAN structure. The slab and the free atoms are each neutral, and each the lowest that a few starting spins led to. The other methods start from r²SCAN's electronic states, and only rVV10 has long-range dispersion. Nothing relaxes, so it's more than a desorption energy.", "eV": {"r²SCAN": 5.77, "r²SCAN+rVV10": 5.82, "PBEsol": 6.14, "RPBE": 5.53, "HSE06": 5.66}, "the_methods": "agree that it costs energy", "spread_eV": 0.61, "spread_%_of_r²SCAN's": 10.5, "moments_in_r²SCAN_μB": {"free F": 1, "the slab that is left": 1.0}}, "trials_in_r²SCAN": [{"kick_eV": 6.726, "outcome": "F comes clear, but would fall back", "after_fs": 100, "steps_calculated": 73, "highest_rise_Å": 3.29, "kinetic_energy_along_the_normal_eV": 0.14, "binding_that_remains_eV": 0.53, "spare_eV": -0.44, "gained_by_changes_of_spin_state_eV": 0.03, "drift_of_the_total_energy_%_of_the_kick": 0.8}, {"kick_eV": 7.096, "outcome": "F leaves", "after_fs": 71, "steps_calculated": 54, "highest_rise_Å": 3.24, "kinetic_energy_along_the_normal_eV": 0.72, "binding_that_remains_eV": 0.52, "spare_eV": 0.13, "gained_by_changes_of_spin_state_eV": 0.02, "drift_of_the_total_energy_%_of_the_kick": 1.0}, {"kick_eV": 8.381, "outcome": "F leaves", "after_fs": 49, "steps_calculated": 39, "highest_rise_Å": 3.12, "kinetic_energy_along_the_normal_eV": 2.38, "binding_that_remains_eV": 0.52, "spare_eV": 1.78, "gained_by_changes_of_spin_state_eV": 0.03, "drift_of_the_total_energy_%_of_the_kick": 1.0}], "the_slowest_flight_that_left": {"about": "In r²SCAN, after the kick of 7.096 eV. The rise, the kinetic energy and the pull are along the normal, for the centre of mass of the kicked atoms with any ligands that hung on them, less any that have broken away. Their moment is that within the PAW spheres, which hold only part of it.", "columns": ["fs", "rise_Å", "kinetic_energy_eV", "the_cell's_potential_energy_eV", "pull_back_eV_per_Å", "moment_μB"], "rows": [[6.57, 0.54, 5.73, 1.31, 3.64, 0.0], [14.18, 1.06, 3.9, 2.89, 3.1, 0.0], [23.05, 1.57, 2.52, 4.06, 2.43, 0.0], [33.55, 2.04, 1.62, 4.91, 1.44, 0.4], [47.05, 2.53, 1.08, 5.57, 0.8, 0.51], [63.55, 3.03, 0.79, 5.87, 0.39, 0.56]], "hardest_pull_eV_per_Å": 3.64, "at_a_rise_of_Å": 0.62, "as_F_comes_clear": {"angle_from_the_normal_deg": 29, "kinetic_energy_of_its_sideways_motion_eV": 0.23, "kinetic_energy_of_the_slab_eV": 0.33, "largest_move_of_an_atom_of_the_slab_Å": 0.55}}, "least_energy_of_a_particle_that_could_give_the_kick": {"about": "By the kinematics of one elastic head-on collision, from the r²SCAN threshold. They hold only for one direct hit from behind the atom, as by an electron that has crossed a thin foil, and aren't thresholds for a plasma's ions.", "an_ion_eV": {"He": 12.2, "Ne": 7.02, "Ar": 8.03, "Kr": 11.6, "Xe": 15.9}, "an_electron_keV": 57.5}, "tests_of_the_method": {"The frozen removal energy in r²SCAN on a Γ-centred 3×3 mesh": {"eV": 5.77, "difference_eV": 0.0, "difference_%": 0.0}}, "structure": {"about": "In Å, with atoms counted from 0.", "cell": [[11.531, 0.0, 0.0], [0.0, 10.872, 0.0], [0.0, 0.0, 24.2]], "symbols": ["Si", "Si", "Si", "Si", "Si", "Si", "Si", "Si", "Si", "Si", "Si", "Si", "H", "H", "H", "H", "H", "H", "H", "H", "H", "H", "H", "H", "Si", "Si", "Si", "Si", "Si", "Si", "Si", "Si", "Si", "Si", "Si", "Si", "Si", "Si", "Si", "Si", "Si", "Si", "Si", "Si", "Si", "Si", "Si", "Si", "H", "F", "F", "H", "Si", "Si", "Si", "Si", "Si", "Si", "Si", "Si", "Si", "Si", "Si", "Si", "Si", "Si", "Si", "Si", "Si", "Si", "Si", "Si", "Si", "Si", "Si", "Si", "H", "H", "F", "H", "H", "F", "F", "F"], "positions": [[9.609, 4.077, 3.214], [9.609, 9.513, 3.214], [1.922, 4.077, 3.214], [1.922, 9.513, 3.214], [5.766, 4.077, 3.214], [5.766, 9.513, 3.214], [7.687, 0.0, 3.214], [7.687, 5.436, 3.214], [0.0, 0.0, 3.214], [0.0, 5.436, 3.214], [3.844, 0.0, 3.214], [3.844, 5.436, 3.214], [9.609, 3.203, 2.0], [9.609, 8.639, 2.0], [1.922, 3.203, 2.0], [1.922, 8.639, 2.0], [5.766, 3.203, 2.0], [5.766, 8.639, 2.0], [7.687, 0.874, 2.0], [7.687, 6.31, 2.0], [0.0, 0.874, 2.0], [0.0, 6.31, 2.0], [3.844, 0.874, 2.0], [3.844, 6.31, 2.0], [0.0, 6.792, 5.128], [3.844, 6.793, 5.127], [7.688, 6.793, 5.127], [9.61, 2.715, 5.128], [1.922, 2.715, 5.128], [5.766, 2.716, 5.128], [1.922, 9.509, 7.05], [5.766, 9.51, 7.049], [9.61, 9.508, 7.05], [0.0, 5.432, 7.044], [3.843, 5.43, 7.041], [7.689, 5.43, 7.042], [3.844, 1.356, 8.959], [7.689, 1.356, 8.96], [0.002, 1.359, 8.963], [1.926, 8.16, 8.978], [5.766, 8.153, 8.969], [9.609, 8.16, 8.977], [5.767, 4.067, 10.899], [9.606, 4.082, 10.91], [1.927, 4.082, 10.911], [3.855, 10.855, 10.865], [7.678, 10.857, 10.867], [0.001, 10.856, 10.868], [9.61, 3.197, 12.108], [3.893, 11.853, 12.147], [0.002, 11.852, 12.152], [1.923, 8.632, 12.108], [0.0, 12.228, 5.128], [3.844, 12.229, 5.127], [7.688, 12.229, 5.127], [9.61, 8.151, 5.128], [1.922, 8.151, 5.128], [5.766, 8.152, 5.128], [1.922, 14.945, 7.05], [5.766, 14.946, 7.049], [9.61, 14.944, 7.05], [0.0, 10.867, 7.044], [3.843, 10.865, 7.041], [7.689, 10.865, 7.042], [3.844, 6.791, 8.959], [7.689, 6.792, 8.96], [0.002, 6.795, 8.963], [1.926, 13.596, 8.978], [5.766, 13.589, 8.969], [9.609, 13.595, 8.977], [5.767, 9.503, 10.899], [9.606, 9.518, 10.91], [1.927, 9.517, 10.911], [3.855, 16.291, 10.865], [7.678, 16.293, 10.867], [0.001, 16.292, 10.868], [5.767, 8.633, 12.107], [9.61, 8.633, 12.108], [0.002, 17.288, 12.152], [1.923, 14.068, 12.108], [5.767, 3.197, 12.107], [7.639, 11.851, 12.151], [3.893, 17.288, 12.147], [7.639, 17.287, 12.151]], "held_atoms": [0, 1, 2, 3, 4, 5, 6, 7, 8, 9, 10, 11, 12, 13, 14, 15, 16, 17, 18, 19, 20, 21, 22, 23], "kicked_atoms": [49], "direction_of_the_kick": [0, 0, 1], "moves_of_over_0.2_Å_by_the_end_of_the_trial_at_7.096_eV": {"Si 36": [0.0, -0.03, 0.37], "Si 45": [-0.01, 0.07, 0.55], "F 49": [0.01, -0.89, 3.24]}}, "run_times": ["r²SCAN relaxation in VASP (84 atoms): 673 s on 32 vCPUs (AMD EPYC).", "single point in VASP (r²SCAN), 7 runs (83 to 84 atoms): 54 to 385 s each on 32 vCPUs (AMD EPYC, Intel Xeon).", "single points of a free atom or molecule in VASP, in several spin states (r²SCAN) (1 atoms): 45 s on 16 vCPUs (AMD EPYC).", "a leg of a r²SCAN trajectory in VASP, 5 runs (84 atoms): 858 to 4,843 s each on 32 vCPUs (AMD EPYC, Intel Xeon).", "single points in VASP (r²SCAN, r²SCAN+rVV10, PBEsol, RPBE), 2 runs (83 to 84 atoms): 150 to 320 s each on 32 vCPUs (AMD EPYC).", "single points of a free atom or molecule in VASP, in several spin states (r²SCAN, r²SCAN+rVV10, PBEsol, RPBE) (1 atoms): 59 s on 16 vCPUs (AMD EPYC).", "r²SCAN single point in VASP, with Bader's charges by critic2 (84 atoms): 107 s on 32 vCPUs (Intel Xeon).", "single points in VASP (r²SCAN, HSE06), 2 runs (83 to 84 atoms): 1,272 to 2,024 s each on 32 vCPUs (AMD EPYC, Intel Xeon).", "single points of a free atom or molecule in VASP, in several spin states (r²SCAN, HSE06) (1 atoms): 47 s on 16 vCPUs (AMD EPYC)."]}